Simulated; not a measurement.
{"step": "AlCpI2* → AlCpI* + I*", "abbreviations": {"Cp": "cyclopentadienyl, C5H5"}, "face": "Al₃Ti(110)", "about": "Part of a network of reactions for the thermal atomic layer deposition of Al3Ti on itself. The slab was cut from the crystal at rev-vdW-DF2's lattice (a = 3.833, c = 8.610 Å), and is 8.1 Å thick, with its lowest 57% of atoms held and Al outermost. In rev-vdW-DF2 it had the lowest surface energy of 23 endings of 9 low-index faces that aren't polar, each in its smallest cell, at chemical potentials midway between those of the film's equilibria with its two neighbouring solids. In rev-vdW-DF2's tests of this slab with Cl, CO and an adatom, a finer k-mesh than the energies' moved an energy of adsorption by up to 0.03 eV (1.9%), a wider cell (where the site was the same) by 0.007 eV (0.5%), and more held layers by 0.07 eV (4.5%), where the percentages are of those energies' mean size.", "method": "Plane-wave PAW DFT in our DFT code. rev-vdW-DF2 made the structures and vibrations, from starts that learned potentials proposed, and r²SCAN+rVV10, optB88-vdW and RPBE are single points on those structures. optB88-vdW is close kin to rev-vdW-DF2, so their agreement shows little, and RPBE has no dispersion, so it binds large fragments too weakly. A star marks what is adsorbed. Each fragment is alone in its cell on a clean face, where a film that grows is crowded and rough. Energies are electronic, with no zero-point energy unless they say so. The slab is Al66Ti18, with its lowest 48 atoms held, in a cell of 1.40 nm² by 25 Å, with a dipole correction. Its k-mesh is 2×2 shifted for structures and 3×3 shifted for energies, which are extrapolated from a Gaussian smearing of 0.2 eV. Each energy had a search for lower electronic states. rev-vdW-DF2's also tested for a magnet, and the other methods have spin only where it found one. Wavenumbers are with the slab held still, so by the reduced mass the stretch of a bond to one of its atoms is too low, by up to about half where that atom is much the lighter. Reactants and products are each at their lowest found, and apart, from runs that aren't among those timed here. Free molecules and solids were relaxed in rev-vdW-DF2 too, in cells and meshes of their own, and each method has one cutoff for them and the slab. Atoms count as bonded within 1.22 times the sum of their covalent radii plus 0.1 Å, and hollows of different stacking aren't told apart.", "search": "The learned potential PET-MAD began 18 scans and 40 guesses with the bonds half made, and refined the lowest, which it also tried at 24 other places. Another learned potential climbed from 32 copies of the lowest tops. DFT tried 1 of the lowest paths, and a lower one may exist. Moves between sites and conformers are taken to be faster than the step. One calculator jumped between all these structures, which is the likely cause of any warning on its trajectory's energy.", "known_errors": ["Against 15 barriers of small molecules on Ru, Rh, Ir and NiAl, derived from measurements (three are those of functionals that match molecular beams, one of them RPBE), the mean absolute error was 0.41 eV (46% of the mean size) in rev-vdW-DF2, 0.50 (55%) in r²SCAN+rVV10, 0.35 (39%) in optB88-vdW and 0.16 (18%) in RPBE. On average rev-vdW-DF2 put the 7 from the gas 0.56 eV (77%) too low, the 5 splittings on the surface 0.29 eV (31%) too low and the 3 recombinations 0.28 eV (22%) too high. In rev-vdW-DF2, 29 differences between them of over 0.2 eV (0.87 on average) were 58% off, and 86% had the right sign. So rev-vdW-DF2 missed our pass mark (0.2 eV and 25%, with differences under 50% off and 85% right in sign). RPBE met it. Trends between faces are barely tested. No measured case had a halogen, a precursor or a large ligand, or was on Mo or a silicide.", "In all 26 whole reactions that were checked against tabulated enthalpies (of metal halides, carbonyls and RuO₄), all four methods put the way from the gaseous precursor to the film too far uphill, by a mean 1.6 to 1.9 eV a molecule (47% to 57% of the mean size). Their spread doesn't show this error, and how it's shared among the steps is unknown.", "A random 162 steps were searched again on PET-MAD alone, about three times as hard and from another seed. In rev-vdW-DF2 its top was over 0.1 eV lower (about 14% of a typical barrier) in 24, and that much higher in 11. Only 10 of the lower ones were converged saddles that lead to the products, and those were at most 0.5 eV lower.", "As a test of the program alone, VASP made r²SCAN+rVV10 single points on the same structures for 1099 steps of smaller fragments without spin. Its barriers differed from our DFT code's by a mean 0.004 eV (0.6% of their mean size), and by at most 0.03."], "outcome": "In DFT a rough band between a minimum of the reactants and one of the products showed no saddle above both, so the top is the highest minimum on it.", "top_above_the_reactants_eV": {"rev-vdW-DF2": 0.0, "r²SCAN+rVV10": 0.0, "optB88-vdW": 0.0, "RPBE": 0.0, "range": "0.00 eV, of values near zero (0.00 eV without RPBE)"}, "top_above_the_free_molecule_eV": {"rev-vdW-DF2": -2.43, "r²SCAN+rVV10": -2.35, "optB88-vdW": -2.41, "RPBE": -1.0, "range": "1.43 eV, 70% of their mean size (0.08 eV without RPBE)", "signs": "agree"}, "reaction_energy_eV": {"rev-vdW-DF2": 0.05, "r²SCAN+rVV10": 0.02, "optB88-vdW": 0.05, "RPBE": -0.12, "range": "0.17 eV, of values near zero (0.03 eV without RPBE)", "signs": "differ, but only by RPBE's"}, "rates": {"about": "By transition-state theory, at kT/h over the highest in free energy of the top and the two sides, with no tunnelling, diffusion or count of equivalent paths. Where two fragments meet, a constant is per site, and is to be multiplied by both coverages. The adsorbate's atoms vibrate harmonically on a rigid slab, with imaginary modes and those under 50 cm⁻¹ raised to that, which understates the entropy of what is loosely bound.", "°C": [200, 300, 400], "forward": {"rev-vdW-DF2_zero_point_change_to_the_top_eV": 0.0, "rev-vdW-DF2_prefactor_over_the_top_at_300_°C_per_s": "1.3e+13", "log10_rate_constant_per_s": {"rev-vdW-DF2": [12.8, 12.9, 13.1], "r²SCAN+rVV10": [13.0, 13.1, 13.1], "optB88-vdW": [12.8, 12.9, 13.1], "RPBE": [13.0, 13.1, 13.1], "range": [0.2, 0.2, 0.0], "range_without_RPBE": [0.2, 0.2, 0.0]}}, "backward": {"rev-vdW-DF2_zero_point_change_to_the_top_eV": 0.0, "rev-vdW-DF2_prefactor_over_the_top_at_300_°C_per_s": "7.6e+12", "log10_rate_constant_per_s": {"rev-vdW-DF2": [13.0, 13.1, 13.1], "r²SCAN+rVV10": [13.0, 13.0, 13.1], "optB88-vdW": [13.0, 13.1, 13.1], "RPBE": [11.5, 11.8, 12.0], "range": [1.5, 1.3, 1.1], "range_without_RPBE": [0.0, 0.1, 0.0]}}, "from_the_gas": {"about": "Of an ideal gas that is trapped at every collision, and then either leaves or takes this step, on 15 sites a nm².", "collisions_per_site_and_s_at_10_Pa": [4300.0, 3900.0, 3600.0], "log10_chance_per_collision": {"rev-vdW-DF2": [0.0, 0.0, 0.0], "r²SCAN+rVV10": [0.0, 0.0, 0.0], "optB88-vdW": [0.0, 0.0, 0.0], "RPBE": [0.0, 0.0, 0.0], "range": [0.0, 0.0, 0.0], "range_without_RPBE": [0.0, 0.0, 0.0]}}}, "in_rev-vdW-DF2": {"apart": {"AlCpI2*": "Al to 4 Al and 1 Ti; I to 1 Al (×2)", "AlCpI*": "Al to 4 Al and 1 Ti; I to 1 Al", "I*": "I to 2 Al"}, "along_the_path": {"before": {"eV_against_the_top_on_the_structures_mesh": 0.0, "parting_Al1–I12_Å": 2.97, "bonded": "Al to 4 Al and 1 Ti; I to 1 Al (×2)"}, "top": {"eV_against_the_top_on_the_structures_mesh": 0.0, "parting_Al1–I12_Å": 2.97, "bonded": "Al to 4 Al and 1 Ti; I to 1 Al (×2)"}, "after": {"eV_against_the_top_on_the_structures_mesh": -0.05, "parting_Al1–I12_Å": 3.73, "bonded": "Al to 4 Al and 1 Ti; I to 2 Al; I to 1 Al"}}, "at_the_top": {"bonds_to_the_slab_Å": {"Al1–Ti(s)": [2.64], "Al1–Al(s)": [2.87, 2.87, 3.03, 3.04], "I12–Al(s)": [2.79], "I13–Al(s)": [2.79]}, "own_bonds_Å": {"Al1–C2": 2.14, "C2–C4": 1.44, "C4–C6": 1.4, "C6–C8": 1.44, "C2–C10": 1.44, "C8–C10": 1.4, "Al1–I12": 2.97, "Al1–I13": 2.96}, "bader_charge_e": -1.25, "bader_charges_e": {"Al1": 0.83, "C2": -0.45, "C4": -0.11, "C6": -0.17, "C8": -0.17, "C10": -0.11, "I12": -0.68, "I13": -0.68}, "work_function_eV": {"clean": 4.3, "with_it": 4.31}, "d_band_centre_of_the_bonded_atoms_when_clean_eV": 1.23, "largest_move_of_a_slab_atom_Å": 0.08, "wavenumbers_cm-1": "13 30 35 53 66 84 91 109 111 134 139 186 200 204 359 576 598 751 757 774 818 824 864 877 975 997 1042 1049 1100 1233 1319 1361 1396 1442 3095 3102 3113 3125 3129", "structure_Å": "Al1 0.00 0.00 1.44; C2 -0.02 1.22 3.21; H3 -0.02 0.40 3.92; C4 1.14 2.03 2.92; H5 2.17 1.74 3.09; C6 0.70 3.26 2.42; H7 1.33 4.11 2.16; C8 -0.74 3.26 2.41; H9 -1.37 4.11 2.16; C10 -1.18 2.03 2.91; H11 -2.21 1.72 3.08; I12 -2.01 -1.76 2.74; I13 2.02 -1.73 2.74; Ti(s) -0.01 0.15 -1.20; Al(s) 1.38 2.31 0.05; Al(s) -1.40 -2.07 0.04; Al(s) -1.40 2.31 0.05; Al(s) 1.39 -2.07 0.04"}}, "notes": ["No barrier was sought between the gas and its adsorbed state.", "In rev-vdW-DF2, optB88-vdW the top lies below the reactants or the products, so the barrier is only the rise to the higher of those."], "run_times": ["a search for a fragment's poses with the learned potential PET-MAD (97 atoms): 1,037 s on 16 vCPUs (AMD EPYC).", "a search for a step's saddles with the learned potential PET-MAD (97 atoms): 523 s on 16 vCPUs (AMD EPYC).", "rev-vdW-DF2 search for a saddle and its ends in our DFT code, with the learned potential PET-MAD choosing the steps (97 atoms): 585 s on 16 vCPUs (Intel Xeon).", "rev-vdW-DF2 relaxation of a slab in our DFT code (84 atoms): 22 s on 16 vCPUs (AMD EPYC).", "rev-vdW-DF2 single point on a slab in our DFT code, with a search for lower electronic states, 3 runs (84 to 97 atoms): 16 to 228 s each on 16 vCPUs (AMD EPYC).", "r²SCAN+rVV10 single point on a slab in our DFT code, with a search for lower electronic states, 2 runs (84 to 97 atoms): 87 to 156 s each on 16 vCPUs (AMD EPYC, Intel Xeon).", "optB88-vdW single point on a slab in our DFT code, with a search for lower electronic states, 2 runs (84 to 97 atoms): 23 to 44 s each on 16 vCPUs (AMD EPYC).", "RPBE single point on a slab in our DFT code, with a search for lower electronic states, 2 runs (84 to 97 atoms): 21 to 26 s each on 16 vCPUs (AMD EPYC).", "searches for saddles and their ends with a learned potential, and not DFT (97 atoms): 26 s on one shared H100.", "rev-vdW-DF2 force constants of an adsorbate by finite differences in our DFT code, 3 runs (97 atoms): 275 to 384 s each on 16 vCPUs (AMD EPYC)."]}